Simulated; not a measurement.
{"formula": "CaNi0.75Fe0.25Si2O6", "space_group": "C2/c", "property": "random alloy", "of": {"alloy": "CaNi1-xFexSi2O6", "x": 0.25}, "method": {"name": "r²SCAN+U (U = 2.5 eV on Fe and 2.4 eV on Ni) on a special quasirandom cell of 120 atoms, at 0 K and without the entropy of mixing; the gap is HSE06's without spin–orbit coupling, from that cell's highest filled level to its lowest empty one", "program": "The DFT code, and icet 4.0 for the arrangement", "known_error": "In our tests on 44 magnetic insulators of 3d metals, HSE06 missed the measured gap, mostly an edge of absorption, by 0.7 eV on average, and was usually too wide."}, "notes": ["The gap is that of one small arrangement, whose outermost levels may lie on a few atoms, so it can differ in a larger cell.", "In our tests two codes' mixing energies differed by up to 1.3 meV per atom, which here would be 0.07 eV in the interaction parameter.", "r²SCAN+U can choose the wrong magnetic order for an end member, or give one to a crystal that really has none.", "The cell holds only 3 Fe atoms, so it is a rough stand-in for a random alloy.", "The distances are means over each shared site's 6 nearest atoms."], "caution": "Some of these results are doubtful; see the notes after them.", "values": {"band_gap_eV": 3.52, "mixing_energy_meV_per_atom": 0.9, "interaction_parameter_eV_per_shared_site": 0.048, "formation_energy_eV_per_atom": -2.894, "net_spin_moment_μB_per_atom": null, "mean_sizes_of_spin_moments_in_atomic_spheres_μB": {"Fe": 3.46, "Ni": 1.73}, "density_g_per_cm3": 3.77, "volume_Å3_per_atom": 11.03, "volume_above_vegards_law_percent": 0.0, "mean_nearest_neighbour_distances_Å": {"Ni–O": 2.08, "Fe–O": 2.12}}, "structure": {"cell": {"a": 9.789, "b": 8.92, "c": 5.245, "beta": 105.65}, "sites": [["Ca", "4e", 0, 0.2019, 0.25], [{"Ni": 0.75, "Fe": 0.25}, "4e", 0, 0.5912, 0.25], ["Si", "8f", 0.2127, 0.0929, 0.7703], ["O", "8f", 0.117, 0.4121, 0.1457], ["O", "8f", 0.1389, 0.25, 0.6786], ["O", "8f", 0.149, 0.019, 0.0063]], "relaxed_in": "r²SCAN+U", "starting_structure": "one between the relaxed CaNiSi2O6 and CaFeSi2O6, both begun in the structure of CaNiSi2O6, which is a measured one from the Crystallography Open Database"}, "ground_state": {"method": "r²SCAN+U", "program": "dft", "energy_above_hull_meV_per_atom": 1}, "notes_on_the_results": {"notes": ["The cell's spins were started in the antiferromagnetic order that was found for CaNiSi2O6, with its ions' orbitals filled as in the end members. No other start was tried, so a lower state may exist, and a real alloy's spins may be disordered. The mixing energy is taken from each end member's own lowest state, which for CaFeSi2O6 is antiferromagnetic.", "The cell's net moment of 0.02 μB per atom doesn't count as a value, since it depends on how this one arrangement shares the atoms between the two directions of spin.", "The structure is the supercell's average, in CaNiSi2O6's symmetry, and the atoms lie up to 0.08 Å from its sites. A learned potential took the relaxation's first steps, and DFT finished it.", "The formation energy is relative to fcc Ca, Fe's fitted energy, Ni's fitted energy, diamond Si and O₂'s fitted energy.", "The lowest calculated mixture of competing phases rests on the fitted energy of Ni, with which that metal's compounds are usually off by 0.1 eV for each of its atoms, and seldom by over 0.3. Alloys and other metal-rich compounds of Ni are left out in r²SCAN+U, and one of them might lower the mixture."]}, "run_times": {"this_property": ["r²SCAN+U single point, 8 runs (20 atoms): from 11 s (45 k-points, light settings) to 26 s (168 k-points, spin-polarised) on 4 vCPUs, summing to 2.5 min.", "r²SCAN+U single point, 9 runs (spin-polarised, light settings): from 8 s to 14 s (both of those: 40 atoms, 24 k-points) on 16 vCPUs, summing to 97 s.", "r²SCAN+U single point (40 atoms, 84 k-points, spin-polarised): 4 s on one H100 GPU.", "r²SCAN+U relaxation (20 atoms, 45 k-points, spin-polarised, 5 steps): 20 s on 4 vCPUs (Intel Xeon 6975P-C).", "r²SCAN+U single point with band energies (40 atoms, 84 k-points, bands at 67 k-points, spin-polarised): 47 s on 16 vCPUs (Intel Xeon).", "r²SCAN+U single point with band energies (40 atoms, 84 k-points, bands at 32 k-points, spin-polarised): 97 s on 4 vCPUs (Intel Xeon 6975P-C).", "The learned potential PET-OMat, first guess at the structure, which DFT may not use (20 atoms): 14 s on 4 vCPUs (AMD EPYC).", "r²SCAN+U single point, 9 runs: from 6 s (20 atoms, 48 k-points, light settings) to 24 s (40 atoms, 12 k-points, spin-polarised, light settings) on 4 vCPUs (AMD EPYC), summing to 2.1 min.", "r²SCAN+U single point, 13 runs (spin-polarised): from 8 s (40 atoms, 24 k-points, light settings) to 9.6 min (120 atoms, 36 k-points) on 16 vCPUs, summing to 13 min.", "r²SCAN+U search for the lowest filling of the orbitals, 2 runs (spin-polarised, light settings): 18 s (40 atoms, 6 k-points) and 27 s (20 atoms, 12 k-points) on 4 vCPUs (AMD EPYC).", "r²SCAN+U relaxation, 2 runs (spin-polarised): 10 s (20 atoms, 48 k-points, 6 steps) and 3.9 min (120 atoms, 12 k-points, 3 steps) on 16 vCPUs (AMD EPYC).", "r²SCAN+U single point with band energies, 4 runs (spin-polarised): from 23 s (40 atoms, 90 k-points, bands at 25 k-points) to 24 min (120 atoms, 36 k-points, bands at 33 k-points) on 16 vCPUs, summing to 39 min.", "The learned potential PET-OMat, relaxations of the shaken end members, with the choice of their supercell (120 atoms): 60 s on 4 vCPUs (AMD EPYC).", "icet and the learned potential PET-OMat, search for a special quasirandom structure, and its relaxation to start DFT from (120 atoms): 51 s on 4 vCPUs (AMD EPYC).", "r²SCAN+U relaxation, unconverged (120 atoms, 12 k-points, spin-polarised, 6 steps): 15 min on 16 vCPUs (Intel Xeon).", "HSE06 single point with band energies (120 atoms, 4 k-points, bands at 1 k-point, spin-polarised): 7.3 min on 32 vCPUs (Intel Xeon).", "Together these used 24 vCPU-hours and 4 s of an H100.", "Its runs, timed or not, include those on its pure end members."]}}